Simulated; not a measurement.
{"formula": "Cs3NpPu3Te8", "space_group": "R-3m", "property": "a calculation that gave no result", "of": {"calculation": "an absorption spectrum", "settings": {"gap": "HSE06", "wavelength": 589, "thickness": 500}}, "method": {"name": "an absorption spectrum, for the crystal as relaxed in r²SCAN+rVV10", "program": "dft"}, "notes": ["The remaining notes are on the crystal's structure and ground state.", "A partly filled 5f shell has several states in r²SCAN, and a calculation can end in one that is up to 0.1 eV per atom above the lowest, with another gap and another ranking of the magnetic orders.", "The ground state's moments on neptunium and plutonium are the spins alone, without the orbital moments that spin–orbit coupling brings. The real moments on neptunium and plutonium, and their order, may be quite different, or they may vanish.", "With spin–orbit coupling a gap in r²SCAN+rVV10 is usually too narrow, so it needn't be nearer the real one than the gap without.", "r²SCAN+rVV10 can choose the wrong magnetic order, or give one to a crystal that really has none."], "caution": "The crystal's structure or ground state is in some doubt; see the notes after the results.", "structure": {"cell": {"a": 9.062, "c": 26.981}, "sites": [["Cs", "9d", 0.5, 0, 0.5], ["Np", "3a", 0, 0, 0], ["Pu", "9e", 0.5, 0, 0], ["Te", "6c", 0, 0, 0.2692], ["Te", "18h", 0.1632, 0.8368, 0.0635]], "relaxed_in": "r²SCAN+rVV10", "starting_structure": "a calculated one from the Alexandria database"}, "ground_state": {"method": "r²SCAN+rVV10", "program": "dft", "energy_above_hull_meV_per_atom": 37, "magnetic_order": "ferromagnetic", "kind_of_order_is_decided_in_this_method": false}, "notes_on_the_results": {"notes": ["The electrons settled in another state when the spectrum was calculated.", "The remaining notes are on the crystal's structure and ground state.", "The magnetic order is undecided, since the lowest states are too close to rank with confidence.", "The magnetic order is in doubt, since the runs that ranked the orders may have filled the orbitals differently.", "In r²SCAN+rVV10, a gap as narrow as this crystal's is often half the real one, or less."]}, "run_times": {"this_calculation": ["r²SCAN+rVV10 single point with independent-particle optics, stopped by an error (15 atoms, 4×4×4 k-mesh, 154 empty bands, spin-polarised): 4.3 min on 16 vCPUs (Intel Xeon).", "r²SCAN+rVV10 single point with independent-particle optics (15 atoms, 4×4×4 k-mesh, 1 k-point for the optics, 70 empty bands, spin-polarised): 4.3 min on 16 vCPUs (Intel Xeon).", "Together these used 2.3 vCPU-hours."]}}